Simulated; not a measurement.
{"formula": "SrYCuSe3", "space_group": "Cmcm", "property": "spin–orbit splittings at the band edges", "method": {"name": "r²SCAN with spin–orbit coupling", "program": "dft", "known_error": "In our tests on 11 semiconductors with no atom heavier than tellurium, r²SCAN's split-off energies were typically 5% under the measured ones (in Carrier and Wei, arXiv:cond-mat/0403409), while its gaps are usually too narrow, and its spin splittings have had only one test against measurement (Sakano et al., arXiv:1205.3005)."}, "notes": ["The bands, and so the gap, were made self-consistent with spin–orbit coupling, with no atom moved.", "The crystal has an inversion, which with time reversal keeps every level twofold, so no band's spins are split.", "Coordinates of k are in the reciprocal axes of the conventional cell.", "The remaining notes are on the crystal's structure and ground state.", "r²SCAN puts Cu's and Ag's filled d levels too high, so such a compound's gap is typically 0.6 to 1.1 eV too narrow, and can close."], "structure": {"cell": {"a": 4.088, "b": 13.546, "c": 10.622}, "sites": [["Sr", "4c", 0, 0.2487, 0.25], ["Y", "4a", 0, 0, 0], ["Cu", "4c", 0, 0.5284, 0.25], ["Se", "4c", 0, 0.9222, 0.25], ["Se", "8f", 0, 0.3616, 0.5677]], "relaxed_in": "r²SCAN", "starting_structure": "a calculated one, made by putting other elements into a structure from the Materials Project or the Crystallography Open Database and relaxing it with the learned potential PET-OMat"}, "values": {"r²SCAN_gap_without_the_coupling_eV": 1.37, "r²SCAN_gap_with_the_coupling_eV": 1.31, "valence_top_at": "Γ", "conduction_bottom_at": "zone-boundary point k = (0, 1, 0)", "valence_split_off_energy_eV": 0.19, "valence_spin_splitting_meV": 0, "valence_spin_splitting_coefficient_α_eV_Å": 0, "conduction_spin_splitting_meV": 0, "conduction_spin_splitting_coefficient_α_eV_Å": 0}, "ground_state": {"method": "r²SCAN", "program": "dft", "energy_above_hull_meV_per_atom": 0, "magnetic_order": "none"}, "notes_on_the_results": {"notes": ["Without the coupling, the valence edge at Γ has three levels within 170 meV. With it, the second pair of levels there lies 75 meV lower than the first, and the third 279 meV lower. That fits one threefold level which the crystal field has split, with a split-off energy of 194 meV, though the levels' orbitals weren't examined.", "Without the coupling, the conduction edge isn't a threefold level that lies clear of the other bands, so it gets no split-off energy."]}, "run_times": {"this_property": ["r²SCAN+SOC single point with band energies (12 atoms, 48 k-points, with a search for the band edges over many further k-points): 20 s on 16 vCPUs (AMD EPYC)."]}}